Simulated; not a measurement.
{"formula": "LiSbPo2", "space_group": "C2/c", "property": "Mössbauer parameters", "of": {"nucleus": "121Sb"}, "method": {"name": "r²SCAN+rVV10", "program": "dft", "known_error": "In our tests its isomer shifts missed 16 measured ones by 0.5 mm/s on average, and its quadrupole couplings missed 83 measured ones of various elements, three of them Sb's, by 10% in the median."}, "notes": ["The parameters are for atoms at rest. Velocities are for the γ ray of 37.13 keV. The coupling is eQVzz, for the ground level's tabulated quadrupole moment Q of −543 mb (Stone, IAEA, INDC(NDS)-0833, 2021).", "The isomer shift is against InSb, from the density at the nucleus by a straight line that is fitted to the measured shifts of 16 sites. In our tests that line put InSb itself at +0.47 mm/s, and not at zero. How well it ranks similar crystals hasn't been tested.", "Spin–orbit coupling is left out, which can move the gradients at and beside Sb and Po. In our tests it moved some heavy elements' by next to nothing, and Bi's in Bi₂Se₃ by over half.", "The remaining notes are on the crystal's structure and ground state.", "Nearly all the compounds of Po from which the hull is built are copies of like elements' compounds, so a missing competing phase is likelier than usual."], "values": {"sites": {"Sb": {"isomer_shift_mm_per_s": -4.51, "quadrupole_coupling_mm_per_s": -4.33, "Vzz_1e21_V_per_m2": 9.89, "asymmetry": 0.41, "Vzz_axis": "towards a neighbouring Po"}}}, "structure": {"cell": {"a": 8.724, "b": 8.914, "c": 7.653, "beta": 124.14}, "sites": [["Li", "4e", 0, 0.1166, 0.25], ["Sb", "4e", 0, 0.6498, 0.25], ["Po", "8f", 0.2566, 0.1315, 0.7505]], "relaxed_in": "r²SCAN+rVV10", "starting_structure": "a guess, made by putting other elements into another crystal's structure, with its cell estimated from like compounds, by learned potentials and a fit to DFT's volumes"}, "ground_state": {"method": "r²SCAN+rVV10", "program": "dft", "energy_above_hull_meV_per_atom": 45, "magnetic_order": "none"}, "notes_on_the_results": {"notes": ["By Löwdin's projections, Sb's valence shell holds 1.87 s and 2.91 p electrons, of which the p orbital along the axis of Vzz holds 0.93 electrons, and the two across it 0.99 each on average. These counts move charge from anions to cations, so they compare only between sites with like neighbours, and to about 0.03 electron. In our tests an imbalance of under 0.2 electron followed the gradient poorly. In a few test crystals an s electron was worth about −19 mm/s of shift, and a p electron +1.", "The remaining notes are on the crystal's structure and ground state.", "Spin–orbit coupling takes the ground state's density of states at the Fermi level from 0.12 to 0.17 per eV per atom."]}, "run_times": {"this_property": ["r²SCAN+rVV10 single point with electric field gradients, 2 runs (8 atoms): 25 s (800 k-points) and 45 s (1,600 k-points) on 16 vCPUs (Intel Xeon).", "r²SCAN+rVV10 single point (8 atoms, 384 k-points): 11 s on 16 vCPUs (AMD EPYC).", "Together these used 22 vCPU-minutes."]}}